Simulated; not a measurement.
{"formula": "Mg2Ti3O8", "space_group": "P6_3mc", "property": "Seebeck coefficient against doping and temperature", "of": {"carriers": "holes"}, "method": {"name": "Boltzmann equation at a constant relaxation time, on r²SCAN's bands with spin–orbit coupling", "program": "The DFT code and BoltzTraP2 26.3.1", "known_error": "In our only tests with gaps over 1 eV in r²SCAN, on three oxides and TiCoSb, whose gaps reach 2.2 eV, it fell short of all 14 measured coefficients, typically by a third. Our checks add no k-points between the lines that a note describes, so a value can occasionally be off by several times what they show, above all where many bands cross near an edge, as in a supercell."}, "notes": ["Each mass is that of one parabolic band with as many holes and the same conductivity or Seebeck coefficient.", "The values without an axis are for grains of all orientations side by side.", "While one sign of carrier conducts, the coefficient depends on how the relaxation time changes with energy, and not on its length. The second set of values has scattering in proportion to the density of states, which in doped crystals missed measurements by more, nearly always falling short, and sometimes had the wrong sign.", "Doping only moves the Fermi level in the static crystal's bands, which is crude at 10²¹ per cm³. Phonon drag and polarons are left out, and whether the crystal can be so doped or so heated isn't calculated.", "The remaining notes are on the crystal's structure and ground state.", "In a wide-gap oxide of Ti, V, Nb, Ta, Mo or W, the gap in r²SCAN is typically 0 to 15% below the measured edge of absorption, by our tests."], "caution": "Some of these results are doubtful; see the notes after them.", "values": {"net_doping_per_cm3": [1e+18, 1e+19, 1e+20, 1e+21], "seebeck_coefficient_microvolt_per_K": {"300 K": [827, 628, 430, 234], "600 K": [878, 679, 481, 282], "900 K": [901, 703, 504, 305]}, "seebeck_coefficient_with_scattering_by_density_of_states_microvolt_per_K": {"300 K": [801, 602, 405, 218], "600 K": [881, 683, 484, 288], "900 K": [919, 721, 522, 325]}, "seebeck_coefficient_by_axis_microvolt_per_K": {"a": {"300 K": [833, 635, 437, 241], "600 K": [885, 687, 488, 290], "900 K": [908, 710, 512, 312]}, "c": {"300 K": [812, 613, 415, 218], "600 K": [856, 658, 459, 259], "900 K": [878, 680, 481, 282]}}, "conductivity_over_relaxation_time_1e18_per_ohm_m_s": {"300 K": [0.0046, 0.046, 0.45, 4.3], "600 K": [0.0034, 0.034, 0.34, 3.3], "900 K": [0.0028, 0.028, 0.28, 2.8]}, "conductivity_over_relaxation_time_by_axis_1e18_per_ohm_m_s": {"a": {"300 K": [0.0048, 0.048, 0.48, 4.6], "600 K": [0.0038, 0.038, 0.38, 3.7], "900 K": [0.0033, 0.033, 0.33, 3.2]}, "c": {"300 K": [0.0041, 0.041, 0.41, 3.8], "600 K": [0.0026, 0.026, 0.26, 2.5], "900 K": [0.002, 0.02, 0.2, 1.9]}}, "fermi_level_below_the_valence_band_top_eV": {"300 K": [-0.19, -0.13, -0.07, -0.01], "600 K": [-0.44, -0.32, -0.2, -0.07], "900 K": [-0.69, -0.51, -0.33, -0.15]}, "conductivity_mass_in_electron_masses": {"300 K": [6.2, 6.2, 6.2, 6.5], "600 K": [8.2, 8.2, 8.3, 8.5], "900 K": [9.9, 9.9, 9.9, 10]}, "seebeck_mass_in_electron_masses": {"300 K": [13, 13, 13, 13], "600 K": [9.8, 9.8, 9.8, 9.5], "900 K": [7.8, 7.8, 7.8, 7.6]}, "highest_power_factor_over_relaxation_time_1e10_W_per_m_K2_s": {"300 K": 24, "600 K": 26, "900 K": 26}, "doping_at_that_power_factor_per_cm3": {"300 K": 1e+21, "600 K": 1e+21, "900 K": 1e+21}, "seebeck_coefficient_at_that_power_factor_microvolt_per_K": {"300 K": 234, "600 K": 282, "900 K": 305}, "gap_of_these_bands_eV": 3.17}, "structure": {"cell": {"a": 5.915, "c": 9.341}, "sites": [["Mg", "2b", "1/3", "2/3", 0], ["Mg", "2b", "1/3", "2/3", 0.3931], ["Ti", "6c", 0.1628, 0.8372, 0.6726], ["O", "2a", 0, 0, 0.0649], ["O", "2b", "1/3", "2/3", 0.7856], ["O", "6c", 0.1634, 0.8366, 0.2713], ["O", "6c", 0.4811, 0.5189, 0.5503]], "relaxed_in": "r²SCAN", "starting_structure": "a calculated one from the Materials Project"}, "ground_state": {"method": "r²SCAN", "program": "dft", "energy_above_hull_meV_per_atom": 48, "magnetic_order": "none"}, "notes_on_the_results": {"notes": ["The holes are so heavy that they may hop rather than move in bands, which the calculation assumes.", "The bands have a gap of 3.17 eV, against a gap of 3.17 eV without spin–orbit coupling.", "Within 0.3 eV of their top, the valence bands have maxima at a point near k = (0.19, 0.18, 0) (one valley), at L (3 valleys, 0.03 eV lower), at L (3 valleys, 0.10 eV lower), at a point near k = (0.06, 0, 0) (one valley, in one spin–orbit branch, 0.17 eV lower) and further off at other points. Here k is in the reciprocal axes of the conventional cell. Valleys with a barrier of under 15 meV between them count as one. Where the coupling parts the spins, a valley that is named for a point may lie beside it. Where two bands cross, the interpolation can make the crossing look like a valley.", "The sums count the calculated bands' states within 1.2 eV of the band edges, with BoltzTraP2's limit on the Fermi function's argument (fd._FD_XMAX) set to 60. For the second set, our script finds the mean squared velocity at each energy in bins of 0.005 meV, on up to eight randomly shifted k-meshes.", "BoltzTraP2 interpolated the bands from 189 k-points that symmetry leaves distinct, and misses further points near the edges by about 2 meV. The crystal's lattice planes lie up to 9.3 Å apart, so each k-point near a band edge was put on a line of 16 across the zone, at right angles to those planes. As a check, the sums were repeated with lines of half as many, and with a Fourier series that is smoother from one line to the next, each time with other random shifts. That changes the given tables of Seebeck coefficients and conductivities by 3% or less, with a coefficient's size taken as at least 86 μV/K and at most 500.", "The highest power factor is sought among the dopings of 10¹⁷ to 10²¹ per cm³ that give the coefficient the carriers' own sign, and leave the Fermi level within 0.5 eV of the gap. At 300, 600 and 900 K it is still rising at one of those limits.", "The remaining notes are on the crystal's structure and ground state.", "Learned potentials relaxed some other structures of this formula and put them higher, and DFT didn't calculate them, so one may still be lower."]}, "run_times": {"this_property": ["r²SCAN+SOC single point with band energies, 2 runs (26 atoms, 48 k-points): 30 s (bands at 24 k-points) and 74 s (bands at 98 k-points) on 16 vCPUs (AMD EPYC).", "r²SCAN+SOC single point with band energies (26 atoms, 48 k-points, bands at 113 k-points): 3.7 min on 16 vCPUs (Intel Xeon).", "BoltzTraP2, band interpolation and Boltzmann transport, 3 runs (26 atoms, 60 bands): from 48 s (105 irreducible k-points) to 58 s (189 irreducible k-points) on 4 vCPUs (AMD EPYC), summing to 2.7 min.", "BoltzTraP2, band interpolation and search for valleys (26 atoms, 60 bands, 82 irreducible k-points): 3 s on 4 vCPUs (AMD EPYC).", "Together these used 98 vCPU-minutes."]}}